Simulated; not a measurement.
{"formula": "Rb6BaBr8", "space_group": "Fm-3m", "property": "relaxed structure and formation energy", "method": {"name": "r²SCAN+rVV10", "program": "dft"}, "notes": ["A learned potential took the relaxation's first steps, and DFT finished it. No distortion of lower symmetry was looked for, except any that an order of spins or orbitals brings, so the crystal may be unstable against one.", "The hull is built from a list of measured and predicted phases of these elements, in the same method. Most of those were relaxed by a learned potential and then loosely by DFT, which in a few left the potential's cell as it was.", "A label such as Br1 counts that element's sites, in the structure's order.", "The formation energy is relative to bcc Rb, bcc Ba and solid Br₂.", "Our list of phases has no other structure of this formula, so none was compared.", "The gap of a halide in r²SCAN+rVV10 is typically 25 to 35% too narrow, by our tests."], "structure": {"cell": {"a": 13.718}, "sites": [["Rb", "24d", 0, 0.25, 0.25], ["Ba", "4a", 0, 0, 0], ["Br", "8c", 0.25, 0.25, 0.25], ["Br", "24e", 0.233, 0, 0]], "relaxed_in": "r²SCAN+rVV10", "before_relaxation": {"source": "a calculated one from the Alexandria database", "space_group": "Fm-3m", "cell": {"a": 14.03}, "sites": [["Rb", "24d", 0, 0.25, 0.25], ["Ba", "4a", 0, 0, 0], ["Br", "8c", 0.25, 0.25, 0.25], ["Br", "24e", 0.2304, 0, 0]]}}, "values": {"formation_energy_eV_per_atom": -2.064, "energy_above_hull_meV_per_atom": 37, "cohesive_energy_eV_per_atom": 3.33, "band_gap_eV": 5.02, "gap_is_direct": true, "least_direct_gap_eV": 5.02, "density_g_per_cm3": 3.32, "volume_Å3_per_atom": 43.02, "magnetic_order": "none", "dimensions_of_bonding": 3, "is_polar": false, "nearest_neighbours_Å": {"Ba–Br": 3.2, "Rb–Br": 3.43}, "neighbours": {"Rb": "6 Br (2 at 3.43 and 4 at 3.44 Å) [RbBr₆ octahedron, angles 82 to 98°]", "Ba": "6 Br at 3.20 Å [BaBr₆ octahedron]", "Br1": "6 Rb at 3.43 Å", "Br2": "1 Ba at 3.20 Å and 4 Rb at 3.44 Å"}, "lowest_mixture_of_other_formulas": [{"formula": "RbBr", "space_group": "Pm-3m", "share_of_atoms": 0.533, "formation_energy_eV_per_atom": -1.985, "structure_is_from": "the Materials Project"}, {"formula": "Rb2BaBr4", "space_group": "I-42d", "share_of_atoms": 0.467, "formation_energy_eV_per_atom": -2.233, "structure_is_from": "the Materials Project"}], "energy_above_that_mixture_meV_per_atom": 37}, "notes_on_the_results": {"notes": ["The RbBr in the mixture lies 3 meV per atom below its usual form, which is in space group Fm-3m (COD 9009737).", "The relaxed crystal is itself among the listed phases, one from Alexandria.", "No moments survive from a start with parallel spins.", "The band gap is direct, at Γ."], "on_the_method": {"known_error": "On compounds with a large volume per atom in our tests, it missed measured formation enthalpies by 0.06 eV per atom and volumes by 1.7% on average. Its competing phases and elements may have used any of our builds. Put on one zero, their energies agreed within 0.13 meV per atom in nine of ten, but about one magnetic run in fifty ended in another state."}}, "run_times": {"relaxation_and_ground_state": ["The learned potential PET-MAD, first guess at the structure, which DFT may not use (15 atoms): 11 s on 4 vCPUs (Intel Xeon).", "r²SCAN+rVV10 single point (15 atoms, 16 k-points, spin-polarised): 10 s on 4 vCPUs (AMD EPYC).", "r²SCAN+rVV10 relaxation (15 atoms, 16 k-points, 5 steps): 16 s on 4 vCPUs (AMD EPYC).", "r²SCAN+rVV10 relaxation (15 atoms, 4×4×4 k-mesh, 2 steps): 8 s on 16 vCPUs (AMD EPYC).", "r²SCAN+rVV10 single point with band energies (15 atoms, 16 k-points, bands at 22 k-points): 7 s on 16 vCPUs (AMD EPYC).", "r²SCAN+rVV10 single point with band energies (15 atoms, 16 k-points, bands at 2 k-points): 10 s on 4 vCPUs (AMD EPYC).", "Together these used 7.1 vCPU-minutes."]}}